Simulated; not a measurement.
{"formula": "CsCaF3", "space_group": "Pm-3m", "property": "point defect", "of": {"defect": "interstitial Ca"}, "method": {"name": "HSE06 supercell at one k-point, with the atoms held where r²SCAN left them after a search in PBEsol, and corrected for its size", "program": "VASP 6.6.1, with our DFT code for the band gap and the permittivities, and pydefect 0.10.1 for the correction"}, "notes": ["Only its likeliest places were calculated, so a lower one may have been missed. Only the nearest neighbours are listed, so longer bonds may be left out.", "The remaining notes are on the crystal's structure and ground state.", "The gap of a halide in r²SCAN is typically 25 to 35% too narrow, by our tests."], "caution": "Some of these results are doubtful; see the notes after them.", "values": {"host_band_gap_eV": 9.24, "stable_charges": null, "transition_levels": [{"charges": "+2/+1", "above_valence_band_eV": 7.84, "below_conduction_band_eV": 1.4}]}, "structure": {"cell": {"a": 4.517}, "sites": [["Cs", "1a", 0, 0, 0], ["Ca", "1b", 0.5, 0.5, 0.5], ["F", "3c", 0, 0.5, 0.5]], "relaxed_in": "r²SCAN", "starting_structure": "a calculated one from the Materials Project"}, "ground_state": {"method": "r²SCAN", "program": "our DFT code", "energy_above_hull_meV_per_atom": 0, "magnetic_order": "none"}, "notes_on_the_results": {"notes": ["Charges from +2 to −2 were calculated, in a supercell of 50 atoms whose images lie 10.1 Å apart. There, at one mean-value k-point, away from Γ, VASP relaxed 13 defect structures with PBEsol, and then, with r²SCAN, the best at each charge that the defect held. A relaxation stops, often at its first step in the second functional, once it is predicted to gain under 4 meV more in the first or 8 meV in the second, and that gain is counted. One that runs out of steps may have up to 50 meV left. The size correction (after Kumagai and Oba) uses a static permittivity of 8.1.", "VASP then ran HSE06 on five of the defect's structures and on the perfect cell, with the atoms held. Those are the states that were stable in r²SCAN or might become so, and the hybrid hasn't tested any other charge. The valence-band top is the perfect cell's highest level, moved by r²SCAN's step from its k-point to the true top, and the gap of 9.2 eV is HSE06's by our DFT code.", "The study in r²SCAN has these doubts. The closed shell at a charge of 0 came out unstable beside a stable open one, from whose structure it wasn't started. So a lower form or spin of it may have been missed, and its energy and levels aren't settled. A charge more negative than 0 would be unusual for this defect, and isn't counted. Whether a charge more negative than 0 is stable isn't known, since that turns on an energy that this method can't give. The hybrid ran only on its structures, so a level beside a charge of 0 and −1 isn't settled here either.", "As the Fermi level rises through the gap, the defect's charge seems to go from +2 to +1, then −1. (+2/+1) lies 7.84 eV above the valence-band top and 1.40 eV below the conduction-band bottom. (+1/−1) isn't settled, and came out 8.52 eV above the valence-band top and 0.72 eV below the conduction-band bottom. It takes more than one electron at once (negative U), and there the charge 0 lies 0.13 eV higher.", "Counting from the valence-band top, the study from r²SCAN's energies, in the same gap, has (+2/+1) at 7.72 eV; (+1/−1) at 8.49 eV. Not all of that study's levels are settled.", "At a charge of +2, it has 5 F at 2.13 to 2.43 Å, and one Cs atom has moved 1.1 Å away from it. At a charge of +1, with one unpaired electron and 55% of the atoms' spin on one Ca, it has 4 F at 2.19 to 2.24 Å, and 2 Cs atoms have moved 0.7 to 0.8 Å away from it. At a charge of −1, with one unpaired electron and 49% of the atoms' spin on one Ca and one Cs, it has 4 F at 2.23 to 2.31 Å, and one F atom has moved 3.2 Å off its site.", "At a charge of −1 the defect has more electrons than its kind usually holds. The extra electrons may be trapped on the host's atoms beside it, and no run shows whether they would be lower if trapped far away.", "HSE06 often makes so wide a gap too narrow, by a few tenths of an eV or, in the widest, by over 2 eV, so levels may lie further from one edge or both than is given, and one just inside the true gap may be missed."], "on_the_method": {"known_error": "This sort of defect wasn't checked systematically, but donors' levels deeper than 0.1 eV were 0.3 eV from measured ones on average, and anion vacancies' 0.5 eV."}}, "run_times": {"this_property": ["Our DFT code, r²SCAN single point (5 atoms, 5×5×5 k-mesh): 4 s on 4 vCPUs (Intel Xeon).", "Our DFT code, HSE06 single point with band energies (5 atoms, 54 k-points, bands at 1 k-point): 6 s on 16 vCPUs (AMD EPYC).", "Our DFT code, r²SCAN single point with band energies (5 atoms, 256 k-points, bands at 4 k-points): 5 s on 4 vCPUs (Intel Xeon).", "Our DFT code, r²SCAN DFPT Γ-point phonons, permittivity and Born charges with their ground state (5 atoms, 5×5×5 k-mesh, further k-points of its own for the field's response): 15 s on 4 vCPUs (AMD EPYC).", "pydefect, finite-size charge corrections, 21 runs: 1 to 3 s each on 4 vCPUs, summing to 42 s.", "Its runs, timed or not, include those on the perfect crystal, and the semilocal search for the defect's structures."]}}